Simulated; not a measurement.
{"formula": "AgBiPdS3", "space_group": "P2_12_12_1", "property": "refractive index and optical absorption", "method": {"name": "r²SCAN by independent particles, moved to HSE06's gap, without excitons, local fields, phonons or spin–orbit coupling", "program": "dft", "known_error": "In our tests on 54 crystals with direct gaps over 1.2 eV, it missed the refractive index measured below the gap by 3% on average, while Abbe numbers were about a quarter too high, and absorption near the edge was often only half the measured."}, "notes": ["If p, d or f levels of Bi form a band edge, spin–orbit coupling mixes them, which can brighten a weak or forbidden transition, though not one that parity forbids, and can shrink the spread between polarisations.", "The onsets share the error of HSE06's gap. In our tests on nine compounds of Pd, Pt or Ir without moments, none an oxide, fluoride or chloride, HSE06 missed the measured gap by 0.3 eV on average, either way.", "Coordinates of k are in the reciprocal axes of the conventional cell.", "The remaining notes are on the crystal's structure and ground state.", "r²SCAN puts Cu's and Ag's filled d levels too high, so such a compound's gap is typically 0.6 to 1.1 eV too narrow, and can close."], "caution": "Some of these results are doubtful; see the notes after them.", "structure": {"cell": {"a": 4.748, "b": 8.085, "c": 13.788}, "sites": [["Ag", "4a", 0.0416, 0.1647, 0.441], ["Bi", "4a", 0.0518, 0.1586, 0.1237], ["Pd", "4a", 0.0114, 0.6017, 0.7452], ["S", "4a", 0.1827, 0.1114, 0.9138], ["S", "4a", 0.2346, 0.3475, 0.7131], ["S", "4a", 0.1868, 0.5794, 0.9023]], "relaxed_in": "r²SCAN", "starting_structure": "a calculated one from the Open Quantum Materials Database"}, "values": {"refractive_index_at_long_wavelengths": 3.4, "electronic_permittivity": 11.6, "refractive_index_at_589_nm": 3.95, "refractive_index_at_589_nm_by_polarisation": {"along a": 3.26, "along b": 4.04, "along c": 4.48}, "birefringence_at_long_wavelengths": 0.456, "birefringence_at_589_nm": 1.219, "abbe_number": null, "onset_of_direct_absorption_at_1_per_μm_eV": 1.57, "onset_above_band_gap_eV": 0.07, "onset_of_direct_absorption_at_10_per_μm_eV": 1.87, "direct_absorption_at_589_nm_per_μm": 28, "efficiency_of_an_ideal_solar_cell_0.5_μm_thick_by_direct_absorption_percent": 29.1}, "ground_state": {"method": "r²SCAN", "program": "dft", "energy_above_hull_meV_per_atom": 13, "magnetic_order": "none"}, "notes_on_the_results": {"notes": ["Every transition is moved up by 0.62 eV, which makes the least direct gap 1.53 eV, as in HSE06. The band gap in HSE06 is 1.50 eV, and without phonons nothing is absorbed between the two.", "The transition across r²SCAN's least direct gap, at a point near k = (0.27, 0, 0), is weak: its Kane energy 2|p|²/m is 0.19 eV, as a mean over polarisations (0.00 along a, 0.26 along b and 0.29 along c). The first transition at that point whose mean Kane energy is 1 eV or more lies 1.23 eV higher.", "Some polarisation reaches 1 per μm at 1.55 eV, and at 1.68 eV all of them do, a spread of 0.13 eV. By axis, it is first reached at 1.68 eV along a, 1.55 eV along b and 1.56 eV along c.", "Up to 9 eV, the mean ε₂, smoothed by 0.1 eV, has a peak of 14 at 3.0 eV.", "Light of 589 nm lies above the direct gap, so the index there is the real part of a complex one, which we haven't tested and which can change fast with the wavelength. The mean index doesn't rise from 656 nm to 486, where it is 4.62 and 3.80, so it has no Abbe number.", "Sunlight (AM1.5G) offers 29.1 mA/cm² above the band gap of 1.50 eV, of which a film 500 nm thick on a mirror, with no reflection at its front, absorbs 26.4. With only the radiative loss of a perfect absorber with that gap, a film's efficiency would be 29.1%.", "Spin–orbit coupling, which is left out, narrows the least direct gap by 0.14 eV, and may move the onsets by as much.", "The remaining notes are on the crystal's structure and ground state.", "The crystal's relaxation moved far from the starting structure.", "The ground state's band edges weren't searched for again with spin–orbit coupling, so its gap with that may be too wide."]}, "run_times": {"this_property": ["HSE06 single point with band energies (24 atoms, 30 k-points, bands at 10 k-points): 69 s on 32 vCPUs (AMD EPYC).", "r²SCAN single point with independent-particle optics (24 atoms, 72 k-points, 259 bands, k·p interpolation between the k-points): 96 s on 16 vCPUs (AMD EPYC).", "r²SCAN single point with independent-particle optics (24 atoms, 72 k-points, 1 k-point for the optics, 55 empty bands): 40 s on 16 vCPUs (AMD EPYC).", "Together these used 73 vCPU-minutes."]}}